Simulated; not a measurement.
{"formula": "RbMnCl3", "space_group": "Pm-3m", "property": "electronic permittivity and Born charges", "method": {"name": "HSE06 perturbation theory, with the ions held, on the structure from r²SCAN+U (U = 1.7 eV on Mn), in its magnetic order", "program": "dft", "known_error": "In our tests of HSE06 on 15 magnetic insulators, beside four in which it gave no value or didn't finish, the electronic permittivity was typically 6% from the measured one, and no crystal's mean error was much over 10%, except in two compounds of Eu, whose values were 20 and 51% too high."}, "notes": ["The indices and the reflectance, at normal incidence, hold well below the gap and above the vibrations, and the polarisability is by Clausius and Mossotti's relation.", "Tensors have x along a and y in the plane of a and b, and a Born tensor is that of the atom at its site's listed position, with a row for each direction of the field.", "The structure's stability wasn't tested in HSE06.", "The remaining notes are on the crystal's structure and ground state.", "In our tests on five chlorides and bromides, the gap in r²SCAN with a U was up to 1.5 eV too narrow.", "r²SCAN+U can choose the wrong magnetic order, or give one to a crystal that really has none."], "values": {"electronic_permittivity": 2.98, "refractive_index": 1.73, "principal_refractive_indices": [1.727, 1.727, 1.727], "birefringence": 0.0, "reflectance_below_the_gap": 0.071, "electronic_polarisability_Å3_per_formula_unit": 12.4, "electronic_permittivity_tensor": [[2.98, 0, 0], [0, 2.98, 0], [0, 0, 2.98]], "born_charges_e": [{"site": "Rb", "mean": 1.28}, {"site": "Mn", "mean": 2.62}, {"site": "Cl", "mean": -1.3, "tensor": [[-2.18, 0, 0], [0, -0.86, 0], [0, 0, -0.86]]}]}, "measured": ["Measured on RbMnCl3 (P63/mmc): refractive index 1.696 (at 589 nm, least principal value).", "Measured on RbMnCl3 (hexagonal, P63/mmc): refractive index 1.7062 (at 579.1 nm, along c).", "Measured on RbMnCl3 (hexagonal, P63/mmc): refractive index 1.696 (at 546.1 nm, in the basal plane)."], "structure": {"cell": {"a": 5.071}, "sites": [["Rb", "1a", 0, 0, 0], ["Mn", "1b", 0.5, 0.5, 0.5], ["Cl", "3c", 0, 0.5, 0.5]], "relaxed_in": "r²SCAN+U (U = 1.7 eV on Mn)", "starting_structure": "a calculated one from the Materials Cloud three-dimensional crystals database, as copied in the data set Massive Atomic Diversity"}, "ground_state": {"method": "r²SCAN+U", "program": "dft", "energy_above_hull_meV_per_atom": 0, "magnetic_order": "antiferromagnetic"}, "run_times": {"this_property": ["HSE06 single point (10 atoms, 2×2×2 k-mesh, spin-polarised): 8 s on 16 vCPUs (AMD EPYC).", "HSE06 DFPT permittivity and Born charges with their ground state (10 atoms, 2×2×2 k-mesh, further k-points of its own for the field's response, spin-polarised): 59 s on 16 vCPUs (AMD EPYC).", "Together these used 18 vCPU-minutes."]}}